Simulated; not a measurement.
{"formula": "YIrF7", "space_group": "P2_1/c", "property": "surface energy and band edges", "of": {"face": "(1 0 0)", "termination": "F, with F at 1.75 Å beneath it as cut"}, "method": {"name": "r²SCAN on a slab, with HSE06 for the band edges that are marked so", "program": "dft", "known_error": "Magnets with a gap are untested, and on ten faces of other crystals ionisation energies were on average 0.8 eV too low in r²SCAN and 0.4 eV off in HSE06, and up to 1.7 and 1.1 too low."}, "notes": ["The slab was started in the crystal's magnetic order, and no other was tried at the face.", "The band edges are the crystal's own, and leave out the face's states in the gap.", "The moments are sizes, for each element's outermost atoms, however deep those lie. Each is within a sphere whose radius is about 0.4 of its atom's shortest bond, so a change in that bond at the face changes the value by that alone.", "The cut isn't flat, but goes round some atoms.", "The cut breaks 6.1 Y–F (2.32 Å) bonds per nm², for the two new faces together.", "The slab's atoms weren't shaken in DFT, so any distortion that orders the orbitals at the face may have been missed. In our tests with a U on six faces whose ions have a choice of orbitals, shaking lowered two surface energies, by 12 and 23%.", "The slab is bare and stoichiometric. A learned potential (PET-OMat) chose its cut and starting positions, from which r²SCAN relaxed it, with its middle held. A reconstruction may have been missed.", "The remaining notes are on the crystal's structure and ground state.", "With spin–orbit coupling a gap in r²SCAN is usually too narrow, so it needn't be nearer the real one than the gap without.", "The magnetic orders were compared without spin–orbit coupling, which is strong on Ir, and can change which is lowest.", "r²SCAN can choose the wrong magnetic order, or give one to a crystal that really has none."], "caution": "The crystal's structure or ground state is in some doubt; see the notes after the results.", "structure": {"cell": {"a": 8.79, "b": 5.517, "c": 11.79, "beta": 117.02}, "sites": [["Y", "4e", 0.1874, 0.2351, 0.2656], ["Ir", "4e", 0.2722, 0.7437, 0.0437], ["F", "4e", 0.028, 0.7437, 0.9503], ["F", "4e", 0.0296, 0.5885, 0.7302], ["F", "4e", 0.2527, 0.5538, 0.1736], ["F", "4e", 0.2728, 0.0377, 0.1389], ["F", "4e", 0.2795, 0.0578, 0.4551], ["F", "4e", 0.293, 0.5633, 0.416], ["F", "4e", 0.4835, 0.2377, 0.3586]], "relaxed_in": "r²SCAN", "starting_structure": "a guess, made by putting other elements into another crystal's structure, and relaxing or resizing it with learned potentials", "slab": {"atoms": 108, "thickness_A": 23.5, "surface_cell": {"a": 5.52, "b": 11.79, "gamma": 90.0}}}, "values": {"surface_energy_J_per_m2": 0.27, "ionisation_energy_eV": 7.96, "electron_affinity_eV": 7.32, "ionisation_energy_hse06_eV": 9.21, "electron_affinity_hse06_eV": 6.96, "gap_at_face_eV": 0.24, "filled_surface_states_above_valence_top_eV": 0.39, "tensile_surface_stress_averaged_over_directions_N_per_m": 1.1, "outer_atoms_move_out_from_slab_middle_A": {"F": 0.06}, "moment_within_spheres_of_topmost_atoms_μB": {"Ir": 0.46}, "their_moment_within_spheres_in_the_crystal_μB": {"Ir": 0.5}}, "ground_state": {"method": "r²SCAN", "program": "dft", "energy_above_hull_meV_per_atom": 0, "magnetic_order": "antiferromagnetic", "kind_of_order_is_decided_in_this_method": false}, "notes_on_the_results": {"notes": ["The values leave out spin–orbit coupling, which takes the crystal's gap from 0.64 to 0.43 eV, and can move both band edges.", "The remaining notes are on the crystal's structure and ground state.", "The magnetic order is undecided, since the lowest states are too close to rank with confidence.", "The gap depends on the order: in r²SCAN and on the same k-points, another state, with a net moment of 1.0 μB per formula unit, has a gap that is 0.15 eV narrower.", "The ground state's band edges weren't searched for again with spin–orbit coupling, so its gap with that may be too wide.", "Without a U, the gap in r²SCAN of a compound with moments on an open d shell can be several times too narrow."]}, "run_times": {"this_property": ["The learned potential PET-OMat, first guess at the structure, which DFT may not use (36 atoms): 15 s on 4 vCPUs (Intel Xeon).", "The learned potential PET-OMat, screening and relaxations of candidate slabs, 4 runs: from 2.5 min (at most 96 atoms, 1 face) to 15 min (at most 200 atoms, 8 faces) on 16 vCPUs, summing to 27 min.", "r²SCAN relaxation in a fixed cell, 7 runs (spin-polarised, cell with vacuum): from 2.2 min (72 atoms, 8 k-points, 6 steps) to 12 min (72 atoms, 35 k-points, 7 steps) on 16 vCPUs (Intel Xeon), summing to 44 min.", "r²SCAN single point, 11 runs (spin-polarised): from 56 s (36 atoms, 90 k-points) to 16 min (72 atoms, 70 k-points, cell with vacuum) on 16 vCPUs (Intel Xeon), summing to 63 min.", "r²SCAN single point with band energies, 5 runs (spin-polarised): from 30 s (36 atoms, 18 k-points, bands at 1 k-point) to 25 min (108 atoms, 18 k-points, bands at 22 k-points, cell with vacuum) on 16 vCPUs (Intel Xeon), summing to 51 min.", "HSE06 single point with band energies (36 atoms, 18 k-points, bands at 4 k-points, spin-polarised): 3.2 min on 32 vCPUs (Intel Xeon).", "HSE06 single point, 2 runs (72 atoms, 6 k-points, spin-polarised, cell with vacuum): 7.4 to 15 min each on 16 vCPUs.", "Together these used 57 vCPU-hours.", "These runs were for 3 cuts of its faces together."]}}